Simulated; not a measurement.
{"material": "Hg₀.₅Mg₀.₅S/GaAs₀.₅P₀.₅ on Ge(110)", "family": "junctions between semiconductors of different families", "design": {"substrate": "Ge", "face": "110", "first": "Hg0.5Mg0.5S", "second": "GaAs0.5P0.5"}, "junction": "Hg₀.₅Mg₀.₅S/GaAs₀.₅P₀.₅ on Ge(110)", "substrate": "Ge", "face": "110", "method": "VASP. Each layer is strained to the substrate's lattice and relaxed in r²SCAN+rVV10. Its band edges are HSE06's, plus the shift that spin–orbit coupling gives the valence edge in r²SCAN. A superlattice of the two, relaxed in r²SCAN, lines them up. An alloy's conduction edge is the centre of its lowest unfolded valley. Its valence edge comes from the centre of its cell's three top levels, split again by the standard three-band formula, with its parents' calculated splitting under this strain and the cell's own strength of spin–orbit coupling.", "check_against_measurements": {"summary": "Against 14 measured junctions between families, the barrier for holes missed by 0.38 eV on average and by up to 0.75. Ten have germanium or its tin alloy as one side, six of them from one laboratory, and all ten steps came out too large in size. Only two join a III–V to a II–VI, and both came out about 0.2 eV too small. The other two, with silicon and copper chloride, came out 0.6 eV too small, and silicon-rich layers were left out of these rules after that was seen. Ten were measured on (001), where the offset depends on the interface's make-up, and all were calculated on (110). Barriers for electrons missed by 0.34 on average, their changes were no better than predicting none, and the gaps weren't scored.", "properties": {"barrier for holes": {"bar": "missed, with values 0.38 eV off on average against a bar of 0.34, though its error in a change is 0.17 where predicting no change has 0.49", "least_change_taken_as_resolved": "0.65 eV"}}, "failed": {"barrier for electrons": "an error in a change of 0.34 eV, against a bar of 0.17 and 0.33 for predicting no change"}}, "limits": "The atoms are at rest and the interfaces abrupt. Each layer is taken as coherent and uniform, whether or not it could be grown so. This method's gaps are mostly too small, by up to about 0.3 eV in cubic III–V compounds, 0.5 in cubic II–VI ones and 0.9 in ZnO, so it can close a narrow gap that is really open. Real interfaces between families mix and dope each other, which is left out. Against the centre of the top levels in cells of 256 atoms, in r²SCAN without spin–orbit coupling, an alloy's valence edge was mostly within 0.04 eV, but up to 0.12 too low in alloys of very unlike anions, whose highest, partly localised level lay up to 0.18 above it. The small cell also mixes the valleys, so the conduction edge can lie 0.3 eV above the cell's lowest level, and is then uncertain by about 0.1.", "definition": "A barrier is the step in energy that a carrier meets in passing from the first layer into the second, as the mean of the superlattice's two interfaces. For electrons it is the second layer's conduction edge less the first's, and for holes the first layer's valence edge less the second's.", "barriers_eV": {"HSE06": {"electrons": 0.771, "holes": -1.121}, "HSE06 with spin–orbit coupling": {"electrons": 0.771, "holes": -1.136}}, "alignment_as_calculated": "of type II, with electrons in the first layer and holes in the second, whose edges lie 0.87 eV apart", "first_layer": {"material": "Hg0.5Mg0.5S", "cell": "one special quasirandom structure of 32 atoms", "unstrained_a_by_Vegards_law_A": 5.778, "mean_strain_in_plane_percent": -2.22, "strain_along_growth_axis_percent": 2.2, "mean_tensile_stress_in_plane_GPa": -1.7, "mean_bond_lengths_A": {"Hg–S": 2.545, "Mg–S": 2.429}, "band_gap_eV": {"HSE06": 2.027, "HSE06 with spin–orbit coupling": 2.008}, "HSE06_valleys_above_conduction_edge_eV": {"Γ": [0.0], "L": [1.71, 1.71, 1.45, 1.44], "X": [2.24, 2.24, 2.01], "Δ": [2.33, 2.32, 2.1]}, "splitting_of_top_two_valence_bands_from_its_parents_under_this_strain_eV": 0.08, "small_cells_own_highest_level_above_the_valence_edge_eV": 0.04, "structure_before_relaxing": {"cell_A": [[7.99, 0.0, 0.0], [0.0, 11.3, 0.0], [0.0, 0.0, 8.282]], "symbols": ["Hg", "S", "Hg", "S", "Mg", "S", "Hg", "S", "Hg", "S", "Hg", "S", "Hg", "S", "Mg", "S", "Mg", "S", "Hg", "S", "Mg", "S", "Mg", "S", "Hg", "S", "Mg", "S", "Mg", "S", "Mg", "S"], "positions_A": [[0.0, 0.0, 1.035], [0.0, 1.412, 3.106], [1.998, 2.825, 3.106], [1.998, 4.238, 1.035], [0.0, 0.0, 5.176], [0.0, 1.412, 7.247], [1.998, 2.825, 7.247], [1.998, 4.238, 5.176], [0.0, 5.65, 1.035], [0.0, 7.062, 3.106], [1.998, 8.475, 3.106], [1.998, 9.888, 1.035], [0.0, 5.65, 5.176], [0.0, 7.062, 7.247], [1.998, 8.475, 7.247], [1.998, 9.888, 5.176], [3.995, 0.0, 1.035], [3.995, 1.412, 3.106], [5.993, 2.825, 3.106], [5.993, 4.238, 1.035], [3.995, 0.0, 5.176], [3.995, 1.412, 7.247], [5.993, 2.825, 7.247], [5.993, 4.238, 5.176], [3.995, 5.65, 1.035], [3.995, 7.062, 3.106], [5.993, 8.475, 3.106], [5.993, 9.888, 1.035], [3.995, 5.65, 5.176], [3.995, 7.062, 7.247], [5.993, 8.475, 7.247], [5.993, 9.888, 5.176]]}, "structure_after_relaxing": {"cell_A": [[7.99, 0.0, 0.0], [0.0, 11.3, 0.0], [0.0, 0.0, 8.352]], "symbols": ["Hg", "S", "Hg", "S", "Mg", "S", "Hg", "S", "Hg", "S", "Hg", "S", "Hg", "S", "Mg", "S", "Mg", "S", "Hg", "S", "Mg", "S", "Mg", "S", "Hg", "S", "Mg", "S", "Mg", "S", "Mg", "S"], "positions_A": [[-0.057, -0.027, 0.992], [-0.009, 1.278, 3.179], [2.011, 2.821, 3.144], [2.012, 4.215, 1.035], [-0.001, -0.031, 5.223], [-0.058, 1.368, 7.212], [2.057, 2.789, 7.288], [2.032, 4.277, 5.218], [-0.026, 5.732, 1.039], [-0.038, 7.143, 3.137], [2.069, 8.595, 3.185], [2.068, 9.856, 0.973], [-0.058, 5.731, 5.243], [-0.035, 7.202, 7.319], [1.998, 8.504, 7.308], [2.021, 9.942, 5.341], [3.997, 0.02, 1.028], [3.99, 1.209, 3.141], [5.965, 2.842, 3.174], [5.986, 4.131, 0.993], [4.046, -0.024, 5.232], [4.107, 1.282, 7.299], [5.994, 2.802, 7.312], [5.901, 4.196, 5.319], [4.028, 5.787, 1.004], [4.098, 7.041, 3.207], [5.991, 8.558, 3.139], [5.869, 9.772, 1.033], [3.994, 5.682, 5.219], [3.981, 7.113, 7.192], [5.94, 8.547, 7.281], [6.012, 9.85, 5.214]]}}, "second_layer": {"material": "GaAs0.5P0.5", "cell": "one special quasirandom structure of 32 atoms", "unstrained_a_by_Vegards_law_A": 5.543, "mean_strain_in_plane_percent": 1.93, "strain_along_growth_axis_percent": -0.96, "mean_tensile_stress_in_plane_GPa": 3.4, "mean_bond_lengths_A": {"Ga–As": 2.459, "Ga–P": 2.389}, "band_gap_eV": {"HSE06": 1.676, "HSE06 with spin–orbit coupling": 1.643}, "HSE06_valleys_above_conduction_edge_eV": {"Γ": [0.0], "L": [0.05, 0.05, 0.32, 0.32], "X": [0.34, 0.34, 0.28], "Δ": [0.3, 0.3, 0.32]}, "splitting_of_top_two_valence_bands_from_its_parents_under_this_strain_eV": 0.167, "small_cells_own_highest_level_above_the_valence_edge_eV": 0.017, "structure_before_relaxing": {"cell_A": [[7.99, 0.0, 0.0], [0.0, 11.3, 0.0], [0.0, 0.0, 7.75]], "symbols": ["Ga", "As", "Ga", "As", "Ga", "As", "Ga", "As", "Ga", "P", "Ga", "As", "Ga", "As", "Ga", "P", "Ga", "P", "Ga", "As", "Ga", "As", "Ga", "P", "Ga", "P", "Ga", "P", "Ga", "P", "Ga", "P"], "positions_A": [[0.0, 0.0, 0.969], [0.0, 1.412, 2.906], [1.998, 2.825, 2.906], [1.998, 4.238, 0.969], [0.0, 0.0, 4.843], [0.0, 1.412, 6.781], [1.998, 2.825, 6.781], [1.998, 4.238, 4.843], [0.0, 5.65, 0.969], [0.0, 7.062, 2.906], [1.998, 8.475, 2.906], [1.998, 9.888, 0.969], [0.0, 5.65, 4.843], [0.0, 7.062, 6.781], [1.998, 8.475, 6.781], [1.998, 9.888, 4.843], [3.995, 0.0, 0.969], [3.995, 1.412, 2.906], [5.993, 2.825, 2.906], [5.993, 4.238, 0.969], [3.995, 0.0, 4.843], [3.995, 1.412, 6.781], [5.993, 2.825, 6.781], [5.993, 4.238, 4.843], [3.995, 5.65, 0.969], [3.995, 7.062, 2.906], [5.993, 8.475, 2.906], [5.993, 9.888, 0.969], [3.995, 5.65, 4.843], [3.995, 7.062, 6.781], [5.993, 8.475, 6.781], [5.993, 9.888, 4.843]]}, "structure_after_relaxing": {"cell_A": [[7.99, 0.0, 0.0], [0.0, 11.3, 0.0], [0.0, 0.0, 7.764]], "symbols": ["Ga", "As", "Ga", "As", "Ga", "As", "Ga", "As", "Ga", "P", "Ga", "As", "Ga", "As", "Ga", "P", "Ga", "P", "Ga", "As", "Ga", "As", "Ga", "P", "Ga", "P", "Ga", "P", "Ga", "P", "Ga", "P"], "positions_A": [[-0.055, -0.059, 0.972], [-0.014, 1.401, 2.926], [2.053, 2.767, 2.914], [2.014, 4.272, 0.987], [-0.001, -0.105, 4.849], [-0.016, 1.399, 6.778], [1.998, 2.815, 6.792], [2.011, 4.272, 4.837], [-0.001, 5.689, 1.023], [-0.014, 7.096, 2.928], [1.999, 8.422, 2.96], [2.011, 9.876, 0.983], [-0.053, 5.643, 4.802], [-0.013, 7.096, 6.78], [2.051, 8.465, 6.742], [2.012, 9.871, 4.837], [4.048, -0.013, 1.021], [4.012, 1.395, 2.928], [5.94, 2.815, 2.961], [5.978, 4.272, 0.985], [3.998, -0.059, 4.804], [4.01, 1.4, 6.78], [5.99, 2.864, 6.741], [5.976, 4.271, 4.835], [3.998, 5.737, 0.972], [4.009, 7.097, 2.926], [5.99, 8.466, 2.915], [5.977, 9.871, 0.985], [4.046, 5.69, 4.849], [4.011, 7.096, 6.777], [5.942, 8.51, 6.791], [5.979, 9.873, 4.839]]}}, "superlattice_before_relaxing": {"cell_A": [[7.99, 0.0, 0.0], [0.0, 11.3, 0.0], [0.0, 0.0, 32.23]], "symbols": ["Hg", "S", "Hg", "S", "Mg", "S", "Hg", "S", "Hg", "S", "Hg", "S", "Hg", "S", "Mg", "S", "Mg", "S", "Hg", "S", "Mg", "S", "Mg", "S", "Hg", "S", "Mg", "S", "Mg", "S", "Mg", "S", "Hg", "S", "Hg", "S", "Mg", "S", "Hg", "S", "Hg", "S", "Hg", "S", "Hg", "S", "Mg", "S", "Mg", "S", "Hg", "S", "Mg", "S", "Mg", "S", "Hg", "S", "Mg", "S", "Mg", "S", "Mg", "S", "Ga", "As", "Ga", "As", "Ga", "As", "Ga", "As", "Ga", "P", "Ga", "As", "Ga", "As", "Ga", "P", "Ga", "P", "Ga", "As", "Ga", "As", "Ga", "P", "Ga", "P", "Ga", "P", "Ga", "P", "Ga", "P", "Ga", "As", "Ga", "As", "Ga", "As", "Ga", "As", "Ga", "P", "Ga", "As", "Ga", "As", "Ga", "P", "Ga", "P", "Ga", "As", "Ga", "As", "Ga", "P", "Ga", "P", "Ga", "P", "Ga", "P", "Ga", "P"], "positions_A": [[7.934, 11.273, 0.992], [7.981, 1.278, 3.179], [2.011, 2.821, 3.144], [2.012, 4.215, 1.035], [7.989, 11.269, 5.223], [7.933, 1.368, 7.212], [2.057, 2.789, 7.288], [2.032, 4.277, 5.218], [7.964, 5.732, 1.039], [7.952, 7.143, 3.137], [2.069, 8.595, 3.185], [2.068, 9.856, 0.973], [7.932, 5.731, 5.243], [7.956, 7.202, 7.319], [1.998, 8.504, 7.308], [2.021, 9.942, 5.341], [3.997, 0.02, 1.028], [3.99, 1.209, 3.141], [5.965, 2.842, 3.174], [5.986, 4.131, 0.993], [4.046, 11.276, 5.232], [4.107, 1.282, 7.299], [5.994, 2.802, 7.312], [5.901, 4.196, 5.319], [4.028, 5.787, 1.004], [4.098, 7.041, 3.207], [5.991, 8.558, 3.139], [5.869, 9.772, 1.033], [3.994, 5.682, 5.219], [3.981, 7.113, 7.192], [5.94, 8.547, 7.281], [6.012, 9.85, 5.214], [7.934, 11.273, 9.344], [7.981, 1.278, 11.53], [2.011, 2.821, 11.495], [2.012, 4.215, 9.386], [7.989, 11.269, 13.574], [7.933, 1.368, 15.563], [2.057, 2.789, 15.639], [2.032, 4.277, 13.569], [7.964, 5.732, 9.391], [7.952, 7.143, 11.489], [2.069, 8.595, 11.537], [2.068, 9.856, 9.325], [7.932, 5.731, 13.595], [7.956, 7.202, 15.671], [1.998, 8.504, 15.66], [2.021, 9.942, 13.692], [3.997, 0.02, 9.379], [3.99, 1.209, 11.493], [5.965, 2.842, 11.525], [5.986, 4.131, 9.345], [4.046, 11.276, 13.584], [4.107, 1.282, 15.651], [5.994, 2.802, 15.664], [5.901, 4.196, 13.67], [4.028, 5.787, 9.355], [4.098, 7.041, 11.559], [5.991, 8.558, 11.49], [5.869, 9.772, 9.384], [3.994, 5.682, 13.571], [3.981, 7.113, 15.544], [5.94, 8.547, 15.633], [6.012, 9.85, 13.565], [7.935, 11.241, 17.675], [7.976, 1.401, 19.629], [2.053, 2.767, 19.617], [2.014, 4.272, 17.69], [7.989, 11.195, 21.552], [7.974, 1.399, 23.481], [1.998, 2.815, 23.495], [2.011, 4.272, 21.54], [7.989, 5.689, 17.726], [7.976, 7.096, 19.631], [1.999, 8.422, 19.663], [2.011, 9.876, 17.686], [7.937, 5.643, 21.505], [7.977, 7.096, 23.483], [2.051, 8.465, 23.445], [2.012, 9.871, 21.54], [4.048, 11.287, 17.724], [4.012, 1.395, 19.631], [5.94, 2.815, 19.664], [5.978, 4.272, 17.688], [3.998, 11.241, 21.507], [4.01, 1.4, 23.483], [5.99, 2.864, 23.444], [5.976, 4.271, 21.538], [3.998, 5.737, 17.675], [4.009, 7.097, 19.629], [5.99, 8.466, 19.618], [5.977, 9.871, 17.688], [4.046, 5.69, 21.552], [4.011, 7.096, 23.48], [5.942, 8.51, 23.494], [5.979, 9.873, 21.542], [7.935, 11.241, 25.439], [7.976, 1.401, 27.392], [2.053, 2.767, 27.381], [2.014, 4.272, 25.453], [7.989, 11.195, 29.316], [7.974, 1.399, 31.244], [1.998, 2.815, 31.259], [2.011, 4.272, 29.304], [7.989, 5.689, 25.49], [7.976, 7.096, 27.394], [1.999, 8.422, 27.427], [2.011, 9.876, 25.45], [7.937, 5.643, 29.269], [7.977, 7.096, 31.246], [2.051, 8.465, 31.209], [2.012, 9.871, 29.303], [4.048, 11.287, 25.488], [4.012, 1.395, 27.394], [5.94, 2.815, 27.428], [5.978, 4.272, 25.451], [3.998, 11.241, 29.271], [4.01, 1.4, 31.246], [5.99, 2.864, 31.208], [5.976, 4.271, 29.302], [3.998, 5.737, 25.439], [4.009, 7.097, 27.392], [5.99, 8.466, 27.382], [5.977, 9.871, 25.452], [4.046, 5.69, 29.316], [4.011, 7.096, 31.244], [5.942, 8.51, 31.258], [5.979, 9.873, 29.305]]}, "superlattice_after_relaxing": {"cell_A": [[7.99, 0.0, 0.0], [0.0, 11.3, 0.0], [0.0, 0.0, 32.23]], "symbols": ["Hg", "S", "Hg", "S", "Mg", "S", "Hg", "S", "Hg", "S", "Hg", "S", "Hg", "S", "Mg", "S", "Mg", "S", "Hg", "S", "Mg", "S", "Mg", "S", "Hg", "S", "Mg", "S", "Mg", "S", "Mg", "S", "Hg", "S", "Hg", "S", "Mg", "S", "Hg", "S", "Hg", "S", "Hg", "S", "Hg", "S", "Mg", "S", "Mg", "S", "Hg", "S", "Mg", "S", "Mg", "S", "Hg", "S", "Mg", "S", "Mg", "S", "Mg", "S", "Ga", "As", "Ga", "As", "Ga", "As", "Ga", "As", "Ga", "P", "Ga", "As", "Ga", "As", "Ga", "P", "Ga", "P", "Ga", "As", "Ga", "As", "Ga", "P", "Ga", "P", "Ga", "P", "Ga", "P", "Ga", "P", "Ga", "As", "Ga", "As", "Ga", "As", "Ga", "As", "Ga", "P", "Ga", "As", "Ga", "As", "Ga", "P", "Ga", "P", "Ga", "As", "Ga", "As", "Ga", "P", "Ga", "P", "Ga", "P", "Ga", "P", "Ga", "P"], "positions_A": [[7.939, 11.394, 0.928], [7.985, 1.109, 3.28], [2.006, 2.652, 3.116], [2.027, 4.109, 1.034], [7.973, 11.067, 5.29], [7.927, 1.199, 7.252], [2.053, 2.63, 7.264], [2.042, 4.114, 5.206], [7.987, 5.738, 0.882], [7.935, 6.945, 3.158], [2.051, 8.361, 3.191], [2.033, 9.744, 0.981], [7.928, 5.557, 5.273], [7.974, 7.027, 7.352], [2.018, 8.32, 7.304], [2.014, 9.757, 5.342], [4.004, -0.13, 1.112], [3.992, 1.042, 3.218], [5.976, 2.667, 3.136], [5.972, 4.086, 1.016], [4.028, 11.103, 5.301], [4.106, 1.119, 7.349], [5.991, 2.639, 7.308], [5.9, 4.019, 5.313], [4.01, 5.838, 0.847], [4.102, 6.858, 3.221], [5.99, 8.366, 3.156], [5.932, 9.675, 1.047], [4.005, 5.511, 5.235], [3.996, 6.931, 7.22], [5.958, 8.355, 7.295], [5.991, 9.669, 5.232], [7.924, 11.111, 9.385], [7.984, 1.1, 11.584], [2.019, 2.641, 11.476], [2.01, 4.048, 9.385], [7.977, 11.096, 13.628], [7.95, 1.21, 15.639], [2.005, 2.86, 15.823], [2.054, 4.099, 13.55], [7.969, 5.577, 9.445], [7.939, 6.988, 11.547], [2.064, 8.433, 11.492], [2.069, 9.696, 9.307], [7.962, 5.533, 13.635], [7.965, 7.024, 15.768], [2.016, 8.357, 15.639], [2.005, 9.759, 13.672], [4.009, -0.167, 9.413], [3.992, 1.02, 11.529], [5.961, 2.658, 11.483], [5.989, 3.975, 9.336], [4.01, 11.122, 13.642], [4.053, 1.209, 15.678], [6.001, 2.677, 15.632], [5.907, 4.031, 13.63], [4.022, 5.626, 9.402], [4.091, 6.877, 11.615], [5.974, 8.391, 11.515], [5.875, 9.586, 9.402], [3.999, 5.513, 13.626], [4.011, 6.945, 15.665], [5.964, 8.443, 15.664], [5.987, 9.699, 13.582], [7.941, 11.293, 17.665], [7.972, 1.549, 19.56], [2.048, 2.898, 19.637], [2.002, 4.461, 17.772], [7.991, 11.35, 21.502], [7.975, 1.556, 23.44], [1.999, 2.972, 23.502], [2.013, 4.423, 21.548], [7.935, 5.787, 17.774], [7.971, 7.264, 19.614], [2.0, 8.595, 19.634], [2.012, 9.974, 17.636], [7.937, 5.794, 21.479], [7.976, 7.256, 23.451], [2.051, 8.625, 23.433], [2.014, 10.024, 21.527], [4.046, 11.336, 17.727], [4.016, 1.548, 19.573], [5.944, 2.978, 19.642], [5.988, 4.341, 17.623], [3.996, 11.398, 21.467], [4.009, 1.555, 23.454], [5.99, 3.02, 23.437], [5.976, 4.421, 21.53], [4.047, 5.791, 17.743], [4.015, 7.262, 19.606], [5.992, 8.639, 19.615], [5.978, 9.974, 17.672], [4.048, 5.844, 21.524], [4.012, 7.256, 23.45], [5.942, 8.673, 23.485], [5.978, 10.034, 21.54], [7.935, 11.402, 25.402], [7.975, 1.564, 27.358], [2.052, 2.927, 27.399], [2.013, 4.431, 25.464], [7.991, 11.364, 29.281], [7.984, 1.614, 31.156], [2.056, 2.919, 31.27], [2.016, 4.431, 29.339], [7.988, 5.85, 25.452], [7.975, 7.253, 27.357], [1.997, 8.585, 27.423], [2.01, 10.037, 25.443], [7.939, 5.79, 29.218], [7.984, 7.291, 31.128], [2.05, 8.618, 31.18], [2.017, 10.057, 29.304], [4.048, 11.45, 25.465], [4.012, 1.559, 27.376], [5.938, 2.978, 27.439], [5.978, 4.43, 25.451], [3.996, 11.445, 29.277], [4.011, 1.481, 31.311], [5.94, 2.957, 31.212], [5.968, 4.433, 29.333], [3.999, 5.897, 25.401], [4.009, 7.265, 27.343], [5.992, 8.632, 27.38], [5.977, 10.033, 25.446], [4.04, 5.845, 29.239], [4.001, 7.281, 31.115], [5.94, 8.623, 31.192], [5.974, 10.061, 29.303]]}, "run_times": ["r²SCAN+rVV10 relaxation of a strained layer in VASP, 2 runs (32 atoms): 1,806 to 3,541 s each on 16 vCPUs (AMD EPYC, Intel Xeon).", "r²SCAN and HSE06 levels of a strained layer in VASP, 2 runs (32 atoms): 1,065 to 2,647 s each on 16 vCPUs (AMD EPYC).", "r²SCAN levels of a strained layer, without and with spin–orbit coupling, in VASP, 2 runs (32 atoms): 456 to 729 s each on 16 vCPUs (AMD EPYC).", "r²SCAN relaxation of the superlattice in VASP, 2 runs (128 atoms): 5,103 to 6,542 s each on 60 vCPUs (AMD EPYC)."]}